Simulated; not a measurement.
{"formula": "Li3VSe2S2", "space_group": "Cmm2", "property": "Bader charges", "method": {"name": "r²SCAN+rVV10, with Bader's analysis of the density", "program": "our DFT code", "known_error": "In our tests on over 100 crystals, our DFT code's and VASP's mean charges of an element differed by 0.01 e in the median, and by about 0.3 e at most, in perchlorates, where our DFT code's match a calculation with all the electrons."}, "notes": ["A Bader charge is not an oxidation state: in a salt it's usually smaller, and in an alloy it also counts how the atoms share the space.", "Our own script averages the atoms' charges, and gives any maximum of the density on a bond between two like atoms of a non-metal or metalloid to those atoms.", "The remaining notes are on the crystal's structure and ground state.", "The gap in r²SCAN+rVV10 is typically 20 to 30% too narrow, by our tests."], "structure": {"cell": {"a": 8.171, "b": 8.722, "c": 5.976}, "sites": [["Li", "2a", 0, 0, 0], ["Li", "4c", 0.25, 0.25, 0.4859], ["V", "2a", 0, 0, 0.4919], ["Se", "4d", 0.229, 0, 0.7103], ["S", "4e", 0, 0.2003, 0.2827]], "relaxed_in": "r²SCAN+rVV10", "starting_structure": "a calculated one from the Open Quantum Materials Database"}, "values": {"mean_charges_e": {"Li": 0.88, "V": 1.51, "Se": -1.0, "S": -1.08}, "mean_basin_volumes_Å3": {"Li": 3.8, "V": 10.2, "Se": 46.9, "S": 40.5}}, "ground_state": {"method": "r²SCAN+rVV10", "program": "our DFT code", "energy_above_hull_meV_per_atom": 75, "magnetic_order": "none"}, "notes_on_the_results": {"notes": ["The basins leave out 8% of the cell, where the density is under 0.001 electrons per bohr³."]}, "run_times": {"this_property": ["Our DFT code, r²SCAN+rVV10 single point with Bader charges (8 atoms, 200 k-points): 29 s on 4 vCPUs (Intel Xeon)."]}}